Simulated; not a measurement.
{"formula": "NaBr", "space_group": "Fm-3m", "property": "the optical frequencies, with the atoms that move in each", "method": {"name": "lattice dynamics at Γ, starting from the crystal as relaxed in revPBE+D3", "program": "our DFT code", "run_in": "revPBE+D3", "as_run": ["Our DFT code calculated the vibrations at Γ by perturbation theory in revPBE+D3, for the relaxed crystal."], "in_general": "The harmonic frequencies at the zone centre of the primitive cell are calculated in the ground state's own method and magnetic order, for a metal or an insulator. They leave out the longitudinal shift, anharmonicity and the rest of the zone, so they can't show that a crystal is stable. Against 15 or more crystals' measurements, r²SCAN's and HSE06's highest frequency was typically 2 or 3% off, more if soft. Our DFT code gives the force constants, or VASP the forces on displaced atoms, from which our own scripts take them. The scripts impose the crystal's symmetry and the acoustic sum rule, and find the modes."}, "notes": ["Our DFT code calculated the vibrations at Γ by perturbation theory in revPBE+D3, for the relaxed crystal."], "structure": {"cell": {"a": 5.893}, "sites": [["Na", "4a", 0, 0, 0], ["Br", "4b", 0.5, 0.5, 0.5]], "relaxed_in": "revPBE+D3", "starting_structure": "a measured one from the Crystallography Open Database"}, "values": {"lowest_optical_vibration_at_Γ_in_cm⁻¹": 151, "highest_vibration_at_Γ_without_the_longitudinal_shift_in_cm⁻¹": 151}, "notes_on_the_results": {"notes": ["Optical vibrations at Γ in cm⁻¹: 151 (×3). Its kinetic energy is 78% Na and 22% Br. In a polar crystal these are the transverse frequencies.", "Each element's frequency in cm⁻¹, if one of its atoms moved in every primitive cell, all in step, with the other atoms held, as a root mean square over sites and directions: Na 133 and Br 72. The root mean square of all the frequencies at Γ, with the three acoustic ones as zero, is 107 cm⁻¹."]}, "run_times": {"this_calculation": ["Our DFT code, revPBE+D3 DFPT Γ-point phonons with their ground state (2 atoms, 6×6×6 k-mesh): 2 s on 4 vCPUs (Intel Xeon)."]}}